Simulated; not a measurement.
{"material": "amorphous Al₇₈Si₂₂ oxynitride with 20% N", "family": "silicate glasses and oxynitrides", "design": {"base": "Al", "second": "Si", "second_percent": 22, "third": null, "third_percent": 0, "fourth": null, "fourth_percent": 0, "nitrogen": 20}, "nominal_atomic_percent": {"Al": 31.66, "N": 11.88, "O": 47.53, "Si": 8.93}, "method": "One cell of this glass, which learned potentials quenched from the melt and DFT then relaxed. One cell's values scatter about the glass's. Springs kept the hot anions from pairing. So fast a quench leaves more disorder than a real glass has, and the composition may really crystallise or unmix. VASP then calculated the cells in r²SCAN+rVV10 at one k-point, without spin. A cell counts as relaxed if no force is over 0.15 eV/Å. A learned potential proposes how the ions follow a strain or a field, and directions in which it slides are pinned. That can leave one cell's modulus a fifth too high. The moduli are Voigt's averages, an upper bound. Neighbours are counted within 1.32 times the cation's usual distance to its three nearest anions, and their means are over the cations. The mean bond length averages each kind of bond's median. The formation energy is from the elements' crystals and molecules, whose runs had their own cutoff and k-meshes, with no correction. The electrons' responses are plain r²SCAN's. The spectrum is of independent electrons on a finer mesh, with the empty bands raised by HSE06's shift. Tauc's line is fitted where α is 30,000 to 200,000 per cm, and no gap is given where it ends well below the cells' lowest transitions. The index is at 633 nm, from ε∞ in a finite field, with that spectrum's dispersion.", "check_against_measurements": {"summary": "Against measurements on dense films and bulk glasses of oxides and oxynitrides, this method's mean error, and its root-mean-square error in a change, were: density 1% low and 5% (45 cases); Young's modulus 18% low and 21% (29 cases); index 1% high and 3% (34 cases); dielectric constant κ 3% low and 37% (76 cases); Tauc gap 13% low and 23% (31 cases, and 1 with no value). Over amorphous materials of all sorts, they were 1% high and 2% for 50 bond lengths, and 1% high and 13% for 53 coordination numbers. No formation energy or thermal conductivity was compared.", "properties": {"density": {"bar": "met", "least_change_taken_as_resolved": "12%"}, "Young's modulus": {"bar": "missed, with an error in a change of 21% (23% among films), against a bar of 11% and 64% for predicting no change", "least_change_taken_as_resolved": "26%"}, "refractive index": {"bar": "missed, with an error in a change of 4.1% among films, against a bar of 3.5% and 19% for predicting no change", "least_change_taken_as_resolved": "7%"}, "dielectric constant κ": {"bar": "missed, with an error in a change of 37% (45% among films), against a bar of 15% and 90% for predicting no change", "least_change_taken_as_resolved": "57%"}, "Tauc gap": {"bar": "missed, with an error in a change of 23%, against a bar of 9% and 39% for predicting no change", "least_change_taken_as_resolved": "26%"}, "mean bond length": {"bar": "missed, with an error in a change of 2.7% among films, against a bar of 2% and 22% for predicting no change", "least_change_taken_as_resolved": "4%"}, "mean coordination number": {"bar": "missed, with an error in a change of 13% (15% among films), against a bar of 10% and 69% for predicting no change", "least_change_taken_as_resolved": "17%"}}}, "atoms_in_the_cell": {"Al": 32, "N": 12, "O": 48, "Si": 9}, "density_g_per_cm3": 2.981, "youngs_modulus_gpa": 140.421, "mean_coordination": 4.39, "mean_bond_length_angstrom": 1.8, "formation_energy_ev_per_atom": -2.746, "static_dielectric_constant": 7.973, "refractive_index": 1.715, "tauc_gap_ev": 5.422, "bulk_modulus_gpa": 107.327, "shear_modulus_gpa": 54.769, "electronic_dielectric_constant": 2.889, "hse06_gap_between_levels_at_gamma_ev": 4.608, "failures": [], "structure_from_the_learned_potential": {"cubic_cell_side_angstrom": 10.479, "positions_angstrom": {"Al": [[1.144, 10.231, 4.096], [8.521, 5.24, 7.608], [1.775, 3.304, 9.19], [8.948, 7.915, 7.706], [6.721, 8.623, 1.287], [7.013, 0.641, 3.338], [9.919, 2.188, 3.516], [6.071, 3.93, 5.664], [6.53, 5.172, 2.526], [9.624, 5.378, 2.792], [3.369, 4.701, 1.597], [2.232, 7.716, 3.167], [3.158, 3.551, 6.743], [1.21, 4.05, 3.841], [10.385, 9.872, 1.77], [3.984, 10.095, 7.651], [6.608, 9.076, 5.797], [8.921, 6.908, 0.246], [5.176, 1.98, 0.769], [0.082, 4.007, 0.753], [4.307, 10.155, 2.7], [8.072, 1.435, 5.789], [4.366, 1.024, 5.308], [5.665, 2.282, 7.762], [4.1, 7.128, 1.314], [4.125, 5.641, 8.807], [4.737, 9.588, 10.215], [4.313, 3.09, 3.529], [0.944, 8.869, 6.777], [0.137, 5.931, 5.879], [1.53, 6.187, 0.411], [9.053, 2.458, 8.833]], "N": [[10.164, 5.822, 0.972], [3.022, 10.344, 4.236], [8.014, 5.693, 3.599], [9.313, 1.966, 7.082], [3.046, 7.525, 4.84], [1.08, 10.166, 0.307], [4.924, 9.727, 5.923], [7.036, 9.887, 10.339], [4.096, 0.424, 0.924], [9.056, 6.836, 6.239], [0.489, 2.769, 4.912], [10.299, 3.627, 2.486]], "O": [[5.733, 4.12, 3.946], [4.897, 5.792, 2.105], [5.228, 8.111, 0.442], [0.405, 5.68, 4.141], [7.477, 10.37, 5.033], [4.437, 3.223, 1.677], [0.289, 9.768, 5.515], [3.853, 6.7, 7.409], [6.101, 9.606, 2.664], [0.313, 0.756, 2.927], [4.976, 3.879, 7.066], [2.494, 1.945, 9.954], [6.641, 7.479, 5.197], [6.93, 1.03, 8.162], [5.801, 5.422, 9.264], [8.689, 6.619, 8.895], [2.62, 9.364, 6.791], [1.552, 2.744, 7.382], [9.672, 8.562, 0.311], [0.828, 8.783, 2.95], [3.56, 8.537, 2.296], [6.742, 1.497, 1.549], [7.569, 7.154, 1.284], [3.692, 2.659, 5.184], [1.25, 7.079, 6.674], [7.904, 3.937, 8.813], [1.405, 7.523, 9.783], [8.257, 1.887, 4.009], [7.611, 9.057, 7.505], [10.099, 4.527, 6.911], [3.463, 6.107, 10.425], [8.604, 10.359, 1.95], [7.304, 5.079, 6.22], [2.34, 6.39, 2.01], [3.182, 9.924, 9.282], [8.785, 1.521, 10.258], [3.007, 4.319, 8.463], [2.415, 4.987, 5.853], [4.205, 1.34, 7.309], [10.385, 8.944, 8.254], [1.851, 4.337, 0.43], [7.062, 4.369, 0.962], [2.8, 4.042, 3.168], [5.182, 1.278, 3.648], [10.466, 3.336, 9.568], [5.713, 2.78, 9.671], [6.524, 2.278, 6.079], [5.361, 9.416, 8.546]], "Si": [[2.555, 0.456, 10.455], [2.805, 6.527, 6.212], [7.863, 0.642, 0.701], [7.781, 6.35, 5.14], [3.475, 9.084, 5.313], [6.608, 4.22, 9.907], [6.878, 10.001, 8.66], [0.52, 8.843, 9.87], [0.144, 2.88, 6.519]]}}, "structure_relaxed_by_dft": {"cubic_cell_side_angstrom": 10.456, "positions_angstrom": {"Al": [[1.135, 10.223, 4.08], [8.51, 5.224, 7.584], [1.771, 3.307, 9.171], [8.918, 7.893, 7.691], [6.703, 8.596, 1.293], [6.999, 0.636, 3.328], [9.897, 2.186, 3.497], [6.054, 3.919, 5.649], [6.52, 5.163, 2.527], [9.614, 5.379, 2.776], [3.358, 4.689, 1.591], [2.21, 7.685, 3.165], [3.15, 3.547, 6.733], [1.203, 4.036, 3.831], [10.348, 9.834, 1.764], [3.97, 10.075, 7.631], [6.594, 9.049, 5.781], [8.903, 6.888, 0.242], [5.162, 1.973, 0.763], [0.086, 4.001, 0.746], [4.292, 10.127, 2.701], [8.058, 1.431, 5.772], [4.379, 1.04, 5.311], [5.654, 2.285, 7.75], [4.084, 7.111, 1.315], [4.12, 5.639, 8.789], [4.714, 9.557, 10.187], [4.303, 3.082, 3.516], [0.934, 8.862, 6.758], [0.162, 5.899, 5.873], [1.532, 6.172, 0.399], [9.029, 2.446, 8.813]], "N": [[10.156, 5.816, 0.968], [3.013, 10.336, 4.217], [8.005, 5.682, 3.588], [9.292, 1.95, 7.066], [3.045, 7.513, 4.829], [1.069, 10.151, 0.306], [4.913, 9.714, 5.912], [7.016, 9.858, 10.32], [4.08, 0.421, 0.926], [9.045, 6.81, 6.227], [0.501, 2.744, 4.897], [10.28, 3.627, 2.479]], "O": [[5.722, 4.116, 3.937], [4.889, 5.778, 2.103], [5.213, 8.089, 0.443], [0.415, 5.675, 4.129], [7.465, 10.34, 5.02], [4.429, 3.217, 1.667], [0.274, 9.762, 5.495], [3.852, 6.706, 7.399], [6.077, 9.579, 2.664], [0.31, 0.758, 2.896], [4.966, 3.879, 7.056], [2.494, 1.946, 9.924], [6.619, 7.449, 5.198], [6.918, 1.037, 8.153], [5.797, 5.423, 9.242], [8.679, 6.595, 8.879], [2.606, 9.355, 6.767], [1.561, 2.727, 7.369], [9.65, 8.545, 0.313], [0.813, 8.758, 2.948], [3.539, 8.516, 2.295], [6.725, 1.494, 1.544], [7.552, 7.128, 1.277], [3.693, 2.668, 5.177], [1.248, 7.076, 6.67], [7.881, 3.922, 8.791], [1.398, 7.507, 9.749], [8.237, 1.885, 3.992], [7.587, 9.032, 7.485], [10.088, 4.506, 6.899], [3.456, 6.094, 10.4], [8.568, 10.316, 1.961], [7.297, 5.051, 6.204], [2.338, 6.368, 2.005], [3.162, 9.898, 9.257], [8.784, 1.502, 10.239], [2.994, 4.327, 8.443], [2.39, 4.984, 5.857], [4.196, 1.344, 7.304], [10.353, 8.929, 8.232], [1.853, 4.321, 0.429], [7.057, 4.351, 0.964], [2.792, 4.029, 3.164], [5.177, 1.281, 3.642], [10.441, 3.339, 9.537], [5.691, 2.779, 9.649], [6.498, 2.261, 6.06], [5.343, 9.401, 8.525]], "Si": [[2.545, 0.461, 10.433], [2.8, 6.526, 6.205], [7.847, 0.634, 0.703], [7.771, 6.329, 5.125], [3.469, 9.078, 5.293], [6.597, 4.213, 9.886], [6.861, 9.981, 8.643], [0.519, 8.831, 9.843], [0.15, 2.853, 6.503]]}}, "run_times": ["melt and quench on the learned potential PET-MAD-S 1.6 (with VASP's single points, to correct its pressure), 6 runs (101 atoms): 2,964 to 5,857 s each on 4 vCPUs (AMD EPYC, Intel Xeon).", "r²SCAN+rVV10 relaxation in VASP, 6 runs (101 atoms): 212 to 661 s each on 16 vCPUs (AMD EPYC, Intel Xeon).", "r²SCAN response to a field in VASP, 4 runs (101 atoms): 616 to 1,131 s each on 16 vCPUs (AMD EPYC).", "r²SCAN+rVV10 force constants in VASP, 4 runs (101 atoms): 408 to 669 s each on 16 vCPUs (AMD EPYC).", "r²SCAN+rVV10 elastic constants in VASP, 6 runs (101 atoms): 649 to 1,025 s each on 16 vCPUs (AMD EPYC, Intel Xeon).", "HSE06 levels in VASP, 4 runs (101 atoms): 93 to 116 s each on 16 vCPUs (AMD EPYC).", "r²SCAN optical spectrum in VASP, 4 runs (101 atoms): 269 to 437 s each on 16 vCPUs (AMD EPYC, Intel Xeon)."]}